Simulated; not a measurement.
{"formula": "NiAl2GeO6", "space_group": "R3", "property": "relaxed structure and formation energy", "method": {"name": "r²SCAN+U (U = 2.4 eV on Ni)", "program": "dft", "known_error": "On oxides and halides with a U in our tests, it missed measured formation enthalpies by 0.03 eV per atom and volumes by 1% on average. Its competing phases and elements may have used any of our builds. Put on one zero, their energies agreed within 0.13 meV per atom in nine of ten, but about one magnetic run in fifty ended in another state."}, "notes": ["A learned potential took the relaxation's first steps, and DFT finished it. No distortion of lower symmetry was looked for, except any that an order of spins or orbitals brings, so the crystal may be unstable against one.", "The hull is built from a list of measured and predicted phases of these elements, in the same method. Most of those were relaxed by a learned potential and then loosely by DFT, which in a few left the potential's cell as it was.", "The energies of the metals with a U, and of O₂, F₂ and Cl₂, each have a shift that is fitted to measured formation enthalpies.", "A label such as Al1 counts that element's sites, in the structure's order.", "Our list of phases has no other structure of this formula, so none was compared.", "Its gap is called direct or indirect in the zone of the magnetic cell, which is twice as large as the crystal's primitive cell and folds its bands.", "In our tests on oxides of divalent Mn or Ni, the gap in r²SCAN with a U was mostly too narrow, by up to 1.8 eV.", "r²SCAN+U can choose the wrong magnetic order, or give one to a crystal that really has none."], "caution": "Some of these results are doubtful; see the notes after them.", "values": {"formation_energy_eV_per_atom": -2.509, "energy_above_hull_meV_per_atom": 38, "band_gap_eV": 4.4, "gap_is_direct": false, "least_direct_gap_eV": 4.43, "density_g_per_cm3": 5.18, "volume_Å3_per_atom": 9.02, "magnetic_order": "antiferromagnetic", "kind_of_order_is_decided_in_this_method": false, "net_moment_μB_per_formula_unit": 0.0, "dimensions_of_bonding": 3, "is_polar": true, "nearest_neighbours_Å": {"Al–O": 1.84, "Ge–O": 1.87, "Ni–O": 2.0}, "neighbours": {"Ni": "6 O (3 at 2.00 and 3 at 2.12 Å) [NiO₆ octahedron, angles 78 to 104°]", "Al1": "6 O (3 at 1.84 and 3 at 2.00 Å) [AlO₆ octahedron, angles 83 to 100°]", "Al2": "6 O (3 at 1.89 and 3 at 1.97 Å) [AlO₆ octahedron, angles 78 to 98°]", "Ge": "6 O (3 at 1.87 and 3 at 1.94 Å) [GeO₆ octahedron, angles 80 to 102°]", "O1": "1 Ge at 1.87 Å, 2 Al at 1.89 and 2.00 Å and 1 Ni at 2.12 Å", "O2": "2 Al at 1.84 and 1.97 Å, 1 Ge at 1.94 Å and 1 Ni at 2.00 Å"}, "shortest_distances_of_other_pairs_Å": {"Al–Ge": 2.66, "Ni–Al": 2.72, "Ni–Ge": 3.52, "Al–Al": 3.56}, "lowest_mixture_of_other_formulas": [{"formula": "Al2GeO5", "space_group": "P-1", "share_of_atoms": 0.4, "formation_energy_eV_per_atom": -2.854, "structure_is_by_analogy": true}, {"formula": "Ni2GeO4", "space_group": "Fd-3m", "share_of_atoms": 0.35, "formation_energy_eV_per_atom": -1.587, "structure_is_from": "the Materials Project"}, {"formula": "Al2O3", "space_group": "R-3c", "share_of_atoms": 0.25, "formation_energy_eV_per_atom": -3.397, "structure_is_from": "the Materials Project"}], "energy_above_that_mixture_meV_per_atom": 38}, "structure": {"cell": {"a": 4.86, "c": 13.235}, "sites": [["Ni", "3a", 0, 0, 0], ["Al", "3a", 0, 0, 0.2059], ["Al", "3a", 0, 0, 0.7067], ["Ge", "3a", 0, 0, 0.5058], ["O", "9b", 0.0178, 0.3467, 0.7765], ["O", "9b", 0.0537, 0.6948, 0.2709]], "relaxed_in": "r²SCAN+U (U = 2.4 eV on Ni)", "before_relaxation": {"source": "a calculated one from the Alexandria database", "space_group": "R3", "cell": {"a": 4.913, "c": 13.361}, "sites": [["Ni", "3a", 0, 0, 0], ["Al", "3a", 0, 0, 0.2066], ["Al", "3a", 0, 0, 0.7072], ["Ge", "3a", 0, 0, 0.5059], ["O", "9b", 0.0198, 0.3473, 0.7769], ["O", "9b", 0.0536, 0.6953, 0.2717]]}}, "notes_on_the_results": {"notes": ["The lowest orders that were compared lie within 1 meV per magnetic atom of each other, so in this method the crystal would order only below about 10 K, if at all, unless other pairs of spins couple more strongly.", "Through its 6 O, Ni shares a face with 1 Al, edges with 3 Al, and corners with 3 Al and 6 Ge. Through its 6 O, Al1 shares a face with 1 Ni, edges with 3 Ge, and corners with 3 Ni and 6 Al (Al–O–Al 133 to 139°). Through its 6 O, Al2 shares a face with 1 Ge, edges with 3 Ni, and corners with 6 Al (Al–O–Al 133 to 139°) and 3 Ge. Through its 6 O, Ge shares a face with 1 Al, edges with 3 Al, and corners with 6 Ni and 3 Al.", "The formation energy is relative to Ni's fitted energy, fcc Al, diamond Ge and O₂'s fitted energy.", "The magnetic order is undecided, since the lowest states are too close to rank with confidence.", "The gap depends on the order: in r²SCAN+U and on the same k-points, another state, with a net moment of 2.0 μB per formula unit, has a gap that is 0.21 eV narrower.", "Occupations of the d shells' natural orbitals, out of 1 for each spin, with U = 2.4 eV on Ni: Ni, majority 1.00 × 5 and minority 0.99 × 3, 0.15 × 2."]}, "run_times": {"relaxation_and_ground_state": ["The learned potential PET-OMat, first guess at the structure, which DFT may not use (10 atoms): 10 s on 4 vCPUs (AMD EPYC).", "r²SCAN+U single point, 6 runs: from 8 s (10 atoms, 100 k-points, light settings) to 30 s (10 atoms, 432 k-points, spin-polarised) on 4 vCPUs (AMD EPYC), summing to 95 s.", "r²SCAN+U single point, 4 runs (spin-polarised): from 12 s (10 atoms, 8×8×8 k-mesh) to 22 s (20 atoms, 256 k-points) on 16 vCPUs (AMD EPYC), summing to 61 s.", "r²SCAN+U relaxation (10 atoms, 100 k-points, spin-polarised, 5 steps): 20 s on 4 vCPUs (AMD EPYC).", "r²SCAN+U single point with band energies, 3 runs (20 atoms, 256 k-points, spin-polarised): from 17 s (bands at 6 k-points) to 39 s (bands at 79 k-points) on 16 vCPUs (AMD EPYC), summing to 73 s.", "Together these used 44 vCPU-minutes."]}}